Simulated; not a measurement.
{"formula": "Mg2Pt3Si5", "space_group": "Cmc2_1", "property": "relaxed structure and formation energy", "method": {"name": "r²SCAN", "program": "dft", "known_error": "On alloys and other crystals with few anions or none in our tests, it missed measured formation enthalpies by 0.05 eV per atom and volumes by 1.5% on average. Its competing phases and elements may have used any of our builds. Put on one zero, their energies agreed within 0.13 meV per atom in nine of ten, but about one magnetic run in fifty ended in another state."}, "notes": ["A learned potential took the relaxation's first steps, and DFT finished it. No distortion of lower symmetry was looked for, except any that an order of spins or orbitals brings, so the crystal may be unstable against one.", "The values with spin–orbit coupling rest on a further run, with no atom moved. All the others leave it out.", "The hull is built from a list of measured and predicted phases of these elements, in the same method. Most of those were relaxed by a learned potential and then loosely by DFT, which in a few left the potential's cell as it was.", "In our tests the cohesive energies of 22 transition metals missed by 0.4 eV per atom on average, and a compound carries its elements' errors in proportion.", "The states at the Fermi level are averaged over about 0.1 eV.", "A label such as Mg1 counts that element's sites, in the structure's order.", "The formation energy is relative to hcp Mg, fcc Pt and diamond Si.", "Our list of phases has no other structure of this formula, so none was compared."], "values": {"formation_energy_eV_per_atom": -0.509, "energy_above_hull_meV_per_atom": 112, "cohesive_energy_eV_per_atom": 4.89, "band_gap_eV": 0.0, "states_at_fermi_level_per_eV_per_atom": 0.23, "unenhanced_sommerfeld_coefficient_mJ_per_K2_per_mol_of_atoms": 0.53, "density_g_per_cm3": 8.19, "volume_Å3_per_atom": 15.7, "magnetic_order": "none", "formation_energy_with_spin_orbit_eV_per_atom": -0.507, "band_gap_with_spin_orbit_eV": 0.0, "states_at_fermi_level_with_spin_orbit_per_eV_per_atom": 0.23, "dimensions_of_bonding": 3, "is_polar": true, "nearest_neighbours_Å": {"Pt–Si": 2.4, "Mg–Pt": 2.64, "Mg–Si": 2.76}, "neighbours": {"Mg1": "5 Pt (1 at 2.64, 2 at 2.88 and 2 at 3.02 Å) and 8 Si at 2.76 to 3.30 Å", "Mg2": "10 Si at 2.80 to 3.22 Å and 4 Pt (2 at 2.82 and 2 at 3.06 Å)", "Pt1": "6 Si at 2.40 to 2.55 Å and 3 Mg (1 at 2.64 and 2 at 2.82 Å)", "Pt2": "7 Si at 2.47 to 2.56 Å and 2 Mg at 3.06 Å", "Pt3": "5 Si at 2.40 to 2.56 Å and 4 Mg (2 at 2.88 and 2 at 3.02 Å)", "Si1": "3 Pt (2 at 2.40 and 1 at 2.48 Å), 1 Si at 2.53 Å and 4 Mg (2 at 2.80, 1 at 3.03 and 1 at 3.30 Å) [2 more Si at 3.02 Å]", "Si2": "3 Pt (2 at 2.48 and 1 at 2.51 Å), 4 Si (1 at 2.53, 2 at 2.83 and 1 at 2.90 Å) and 3 Mg (2 at 2.88 and 1 at 3.12 Å)", "Si3": "4 Pt (1 at 2.40, 2 at 2.47 and 1 at 2.51 Å), 5 Si (2 at 2.83, 1 at 2.90 and 2 at 3.03 Å) and 3 Mg (2 at 2.91 and 1 at 3.09 Å)", "Si4": "4 Pt (1 at 2.54, 2 at 2.55 and 1 at 2.56 Å), 3 Si (1 at 2.78 and 2 at 3.03 Å) and 3 Mg (2 at 2.98 and 1 at 3.22 Å)", "Si5": "4 Pt (1 at 2.50, 2 at 2.52 and 1 at 2.56 Å), 5 Mg (2 at 2.76, 1 at 3.04 and 2 at 3.10 Å) and 3 Si (1 at 2.78 and 2 at 3.02 Å)"}, "shortest_distances_of_other_pairs_Å": {"Mg–Mg": 3.57, "Pt–Pt": 3.94}, "lowest_mixture_of_other_formulas": [{"formula": "Mg4Pt7Si6", "space_group": "Im-3m", "share_of_atoms": 0.567, "formation_energy_eV_per_atom": -0.824, "structure_is_by_analogy": true}, {"formula": "Si", "share_of_atoms": 0.25}, {"formula": "Mg4Pt4Si3", "space_group": "C2/c", "share_of_atoms": 0.183, "formation_energy_eV_per_atom": -0.844, "structure_is_by_analogy": true}], "energy_above_that_mixture_meV_per_atom": 112}, "structure": {"cell": {"a": 3.937, "b": 23.269, "c": 6.855}, "sites": [["Mg", "4a", 0, 0.0218, 0], ["Mg", "4a", 0, 0.3258, 0.0586], ["Pt", "4a", 0, 0.1089, 0.7526], ["Pt", "4a", 0, 0.2746, 0.5604], ["Pt", "4a", 0, 0.446, 0.7876], ["Si", "4a", 0, 0.1044, 0.3907], ["Si", "4a", 0, 0.2076, 0.2732], ["Si", "4a", 0, 0.2082, 0.8497], ["Si", "4a", 0, 0.3824, 0.4871], ["Si", "4a", 0, 0.4532, 0.161]], "relaxed_in": "r²SCAN", "before_relaxation": {"source": "a calculated one from the Alexandria database", "space_group": "Cmc2_1", "cell": {"a": 3.99, "b": 23.361, "c": 6.868}, "sites": [["Mg", "4a", 0, 0.0213, 0], ["Mg", "4a", 0, 0.3256, 0.0585], ["Pt", "4a", 0, 0.1088, 0.7495], ["Pt", "4a", 0, 0.2746, 0.5564], ["Pt", "4a", 0, 0.4464, 0.7874], ["Si", "4a", 0, 0.1047, 0.3854], ["Si", "4a", 0, 0.2067, 0.2685], ["Si", "4a", 0, 0.2083, 0.8476], ["Si", "4a", 0, 0.3827, 0.4861], ["Si", "4a", 0, 0.4528, 0.1613]]}}, "notes_on_the_results": {"notes": ["No lower state came from starting with parallel spins."]}, "run_times": {"relaxation_and_ground_state": ["The learned potential PET-MAD, first guess at the structure, which DFT may not use (20 atoms): 12 s on 4 vCPUs (Intel Xeon).", "r²SCAN single point, 2 runs (20 atoms): 38 s (135 k-points, light settings) and 41 s (36 k-points, spin-polarised) on 4 vCPUs (Intel Xeon).", "r²SCAN single point, 3 runs (20 atoms): from 24 s (135 k-points, spin-polarised, light settings) to 32 s (360 k-points) on 16 vCPUs (Intel Xeon), summing to 80 s.", "r²SCAN relaxation, 2 runs (20 atoms): 24 s (120 k-points, 7 steps) and 59 s (360 k-points, 5 steps) on 16 vCPUs (Intel Xeon).", "r²SCAN single point with band energies (20 atoms, 144 k-points, bands at 168 k-points): 58 s on 16 vCPUs (Intel Xeon).", "r²SCAN single point with density of states (20 atoms, 100 k-points, 800-point k-mesh for the density of states): 44 s on 16 vCPUs (Intel Xeon).", "r²SCAN+SOC single point with density of states (20 atoms, 100 k-points, 800-point k-mesh for the density of states): 1.9 min on 16 vCPUs (Intel Xeon).", "Together these used 1.8 vCPU-hours."]}}